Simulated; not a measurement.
{"formula": "Pb3O4", "space_group": "P4_2/mbc", "property": "Seebeck coefficient against doping and temperature", "of": {"carriers": "electrons"}, "method": {"name": "Boltzmann equation at a constant relaxation time, on HSE06's bands with spin–orbit coupling, as our own script fitted them to its levels and r²SCAN's", "program": "The DFT code and BoltzTraP2 26.3.1", "known_error": "In our only tests with gaps over 1 eV in r²SCAN, on three oxides and TiCoSb, whose gaps reach 2.2 eV, it fell short of all 14 measured coefficients, typically by a third. Our checks add no k-points between the lines that a note describes, so a value can occasionally be off by several times what they show, above all where many bands cross near an edge, as in a supercell."}, "notes": ["Each mass is that of one parabolic band with as many electrons and the same conductivity or Seebeck coefficient.", "The values without an axis are for grains of all orientations side by side.", "While one sign of carrier conducts, the coefficient depends on how the relaxation time changes with energy, and not on its length. The second set of values has scattering in proportion to the density of states, which in doped crystals missed measurements by more, nearly always falling short, and sometimes had the wrong sign.", "The highest power factor is sought among the dopings of 10¹⁷ to 10²¹ per cm³ that give the coefficient the carriers' own sign, and leave the Fermi level within 0.5 eV of the gap.", "Doping only moves the Fermi level in the static crystal's bands, which is crude at 10²¹ per cm³. Phonon drag and polarons are left out, and whether the crystal can be so doped or so heated isn't calculated.", "The remaining notes are on the crystal's structure and ground state.", "The gap in r²SCAN is typically 20 to 30% too narrow, by our tests."], "caution": "Some of these results are doubtful; see the notes after them.", "values": {"net_doping_per_cm3": [1e+18, 1e+19, 1e+20, 1e+21], "seebeck_coefficient_microvolt_per_K": {"300 K": [-364, -178, -53, null], "600 K": [-456, -263, -101, null], "900 K": [-512, -316, -141, null]}, "seebeck_coefficient_with_scattering_by_density_of_states_microvolt_per_K": {"300 K": [-317, -136, -27, null], "600 K": [-403, -211, -58, null], "900 K": [-454, -259, -88, null]}, "seebeck_coefficient_by_axis_microvolt_per_K": {"a": {"300 K": [-363, -177, -52, null], "600 K": [-455, -261, -99, null], "900 K": [-510, -314, -138, null]}, "c": {"300 K": [-366, -180, -55, null], "600 K": [-460, -266, -105, null], "900 K": [-517, -322, -147, null]}}, "conductivity_over_relaxation_time_1e18_per_ohm_m_s": {"300 K": [0.074, 0.72, 6.3, null], "600 K": [0.069, 0.68, 6.1, null], "900 K": [0.064, 0.63, 5.8, null]}, "conductivity_over_relaxation_time_by_axis_1e18_per_ohm_m_s": {"a": {"300 K": [0.077, 0.75, 6.4, null], "600 K": [0.071, 0.7, 6.2, null], "900 K": [0.065, 0.65, 5.8, null]}, "c": {"300 K": [0.068, 0.67, 6.1, null], "600 K": [0.065, 0.64, 6.0, null], "900 K": [0.062, 0.61, 5.7, null]}}, "fermi_level_above_the_conduction_band_bottom_eV": {"300 K": [-0.04, 0.03, 0.19, null], "600 K": [-0.15, -0.02, 0.18, null], "900 K": [-0.27, -0.08, 0.16, null]}, "conductivity_mass_in_electron_masses": {"300 K": [0.38, 0.39, 0.45, null], "600 K": [0.41, 0.41, 0.46, null], "900 K": [0.44, 0.44, 0.49, null]}, "seebeck_mass_in_electron_masses": {"300 K": [0.37, 0.37, 0.39, null], "600 K": [0.37, 0.38, 0.39, null], "900 K": [0.39, 0.39, 0.4, null]}, "highest_power_factor_over_relaxation_time_1e10_W_per_m_K2_s": {"300 K": 2.4, "600 K": 6.5, "900 K": 12}, "doping_at_that_power_factor_per_cm3": {"300 K": 2e+19, "600 K": 5e+19, "900 K": 1e+20}, "seebeck_coefficient_at_that_power_factor_microvolt_per_K": {"300 K": -136, "600 K": -137, "900 K": -139}, "gap_of_these_bands_eV": 2.04}, "structure": {"cell": {"a": 8.903, "c": 6.629}, "sites": [["Pb", "4d", 0, 0.5, 0.25], ["Pb", "8h", 0.1453, 0.1641, 0], ["O", "8g", 0.329, 0.829, 0.25], ["O", "8h", 0.0946, 0.6341, 0]], "relaxed_in": "r²SCAN", "starting_structure": "a measured one from the Crystallography Open Database"}, "ground_state": {"method": "r²SCAN", "program": "dft", "energy_above_hull_meV_per_atom": 0, "magnetic_order": "none"}, "notes_on_the_results": {"notes": ["The bands are r²SCAN's, corrected by a fit to HSE06's own levels at 36 k-points. Near the edges the fit misses a point that is left out of it by about 3 meV, on average.", "The bands have a gap of 2.04 eV, against a gap of 1.48 eV in r²SCAN with spin–orbit coupling.", "Within 0.3 eV of their bottom, the conduction bands have minima at Γ (one valley).", "The sums count the calculated bands' states within 1.2 eV of the band edges, with BoltzTraP2's limit on the Fermi function's argument (fd._FD_XMAX) set to 60. For the second set, our script finds the mean squared velocity at each energy in bins of 0.005 meV, on up to eight randomly shifted k-meshes.", "BoltzTraP2 interpolated the bands from 395 k-points that symmetry leaves distinct, and misses further points near the edges by about 1 meV. The crystal's lattice planes lie up to 8.9 Å apart, so each k-point near a band edge was put on a line of 12 across the zone, at right angles to those planes. As a check, the sums were repeated with lines of half as many, and with a Fourier series that is smoother from one line to the next, each time with other random shifts. That changes the given tables of Seebeck coefficients and conductivities by 4% or less, with a coefficient's size taken as at least 86 μV/K and at most 500.", "A null Seebeck coefficient at one doping is where the Fermi level would lie over 0.5 eV beyond the gap, which wasn't calculated.", "The remaining notes are on the crystal's structure and ground state.", "The crystal's relaxation began in space group Pbam with 28 atoms in the primitive cell, and ended within 0.03 Å of the higher symmetry of space group P4_2/mbc."]}, "run_times": {"this_property": ["r²SCAN+SOC single point with band energies, 12 runs (28 atoms, 16 k-points): from 26 s (bands at 6 k-points) to 3.5 min (bands at 56 k-points) on 16 vCPUs, summing to 19 min.", "Gaussian-process model of a hybrid's correction to the bands, 3 runs: 1 to 2 s each on 4 vCPUs (Intel Xeon), summing to 5 s.", "HSE06+SOC single point with band energies, 5 runs (28 atoms, 12 k-points, bands at 6 k-points, light settings): 2.0 to 3.3 min each on 32 vCPUs (AMD EPYC), summing to 13 min.", "BoltzTraP2, band interpolation and Boltzmann transport, 3 runs (28 atoms, 10 bands): from 11 s to 14 s (both of those: 395 irreducible k-points) on 4 vCPUs (AMD EPYC), summing to 37 s.", "BoltzTraP2, band interpolation and search for valleys (28 atoms, 10 bands, 177 irreducible k-points): 4 s on 4 vCPUs (AMD EPYC).", "Together these used 12 vCPU-hours."]}}